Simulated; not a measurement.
{"formula": "Ag2ZnGeS4", "space_group": "Pmn2_1", "property": "Seebeck coefficient against doping and temperature", "of": {"carriers": "holes"}, "method": {"name": "Boltzmann equation at a constant relaxation time, on r²SCAN's bands with spin–orbit coupling", "program": "The DFT code and BoltzTraP2 26.3.1", "known_error": "In our only tests with gaps over 1 eV in r²SCAN, on three oxides and TiCoSb, whose gaps reach 2.2 eV, it fell short of all 14 measured coefficients, typically by a third."}, "notes": ["BoltzTraP2 interpolated the bands from 116 k-points that symmetry leaves distinct, and misses further points near the edges by about 1 meV.", "Each mass is that of one parabolic band with as many holes and the same conductivity or Seebeck coefficient.", "The values without an axis are for grains of all orientations side by side.", "While one sign of carrier conducts, the coefficient depends on how the relaxation time changes with energy, and not on its length. The second set of values has scattering in proportion to the density of states, which in doped crystals missed measurements by more, nearly always falling short, and sometimes had the wrong sign.", "Doping only moves the Fermi level in the static crystal's bands, which is crude at 10²¹ per cm³. Phonon drag and polarons are left out, and whether the crystal can be so doped or so heated isn't calculated.", "The remaining notes are on the crystal's structure and ground state.", "r²SCAN puts Cu's and Ag's filled d levels too high, so such a compound's gap is typically 0.6 to 1.1 eV too narrow, and can close."], "caution": "Some of these results are doubtful; see the notes after them.", "structure": {"cell": {"a": 7.454, "b": 7.086, "c": 6.503}, "sites": [["Ag", "4b", 0.242, 0.1668, 0], ["Zn", "2a", 0, 0.3572, 0.4791], ["Ge", "2a", 0, 0.6607, 0.9846], ["S", "2a", 0, 0.3774, 0.8408], ["S", "2a", 0, 0.6516, 0.3269], ["S", "4b", 0.2446, 0.823, 0.8866]], "relaxed_in": "r²SCAN", "starting_structure": "a calculated one from the Alexandria database"}, "values": {"net_doping_per_cm3": [1e+18, 1e+19, 1e+20, 1e+21], "seebeck_coefficient_microvolt_per_K": {"300 K": [537, 341, 167, 64], "600 K": [657, 459, 269, 114], "900 K": [709, 522, 327, 149]}, "seebeck_coefficient_with_scattering_by_density_of_states_microvolt_per_K": {"300 K": [467, 272, 97, 21], "600 K": [570, 373, 184, 51], "900 K": [413, 436, 245, 84]}, "seebeck_coefficient_by_axis_microvolt_per_K": {"a": {"300 K": [531, 335, 162, 66], "600 K": [653, 456, 267, 114], "900 K": [711, 519, 324, 146]}, "b": {"300 K": [564, 368, 187, 72], "600 K": [677, 479, 287, 123], "900 K": [712, 539, 344, 163]}, "c": {"300 K": [554, 358, 179, 52], "600 K": [659, 461, 268, 101], "900 K": [695, 520, 325, 149]}}, "conductivity_over_relaxation_time_1e18_per_ohm_m_s": {"300 K": [0.03, 0.29, 2.7, 19], "600 K": [0.023, 0.23, 2.2, 17], "900 K": [0.019, 0.19, 1.8, 15]}, "conductivity_over_relaxation_time_by_axis_1e18_per_ohm_m_s": {"a": {"300 K": [0.069, 0.68, 6.0, 41], "600 K": [0.051, 0.5, 4.8, 38], "900 K": [0.041, 0.41, 4.0, 33]}, "b": {"300 K": [0.0088, 0.089, 0.9, 7.8], "600 K": [0.0083, 0.083, 0.82, 7.2], "900 K": [0.0074, 0.073, 0.72, 6.5]}, "c": {"300 K": [0.012, 0.12, 1.1, 8.5], "600 K": [0.0097, 0.097, 0.94, 7.2], "900 K": [0.008, 0.078, 0.76, 6.3]}}, "undoped_seebeck_coefficient_microvolt_per_K": {"900 K": -480}, "undoped_seebeck_coefficient_with_scattering_by_density_of_states_microvolt_per_K": {"900 K": -657}, "undoped_seebeck_coefficient_by_axis_microvolt_per_K": {"a": {"900 K": -305}, "b": {"900 K": -614}, "c": {"900 K": -605}}, "undoped_conductivity_over_relaxation_time_1e18_per_ohm_m_s": {"900 K": 0.0042}, "undoped_conductivity_over_relaxation_time_by_axis_1e18_per_ohm_m_s": {"a": {"900 K": 0.0053}, "b": {"900 K": 0.0035}, "c": {"900 K": 0.0036}}, "undoped_carriers_of_each_sign_per_cm3": {"900 K": 3.2e+16}, "fermi_level_below_the_valence_band_top_eV": {"300 K": [-0.1, -0.04, 0.04, 0.18], "600 K": [-0.26, -0.14, -0.02, 0.15], "900 K": [-0.46, -0.28, -0.1, 0.12]}, "conductivity_mass_in_electron_masses": {"300 K": [0.95, 0.96, 1.1, 1.5], "600 K": [1.2, 1.2, 1.3, 1.6], "900 K": [1.5, 1.5, 1.6, 1.8]}, "seebeck_mass_in_electron_masses": {"300 K": [1.4, 1.4, 1.5, 2.2], "600 K": [1.8, 1.8, 1.8, 2.1], "900 K": [1.9, 1.9, 1.9, 2.0]}, "highest_power_factor_over_relaxation_time_1e10_W_per_m_K2_s": {"300 K": 8.9, "600 K": 24, "900 K": 34}, "doping_at_that_power_factor_per_cm3": {"300 K": 5e+20, "600 K": 6e+20, "900 K": 8e+20}, "seebeck_coefficient_at_that_power_factor_microvolt_per_K": {"300 K": 90, "600 K": 144, "900 K": 165}, "with_a_coefficient_of_at_least_100_microvolt_per_K": {"highest_power_factor_over_relaxation_time_1e10_W_per_m_K2_s": {"300 K": 8.8}, "doping_at_that_power_factor_per_cm3": {"300 K": 4e+20}, "seebeck_coefficient_at_that_power_factor_microvolt_per_K": {"300 K": 101}}, "gap_of_these_bands_eV": 1.19}, "ground_state": {"method": "r²SCAN", "program": "dft", "energy_above_hull_meV_per_atom": 13, "magnetic_order": "none"}, "notes_on_the_results": {"notes": ["The undoped crystal's own electrons and holes change the coefficient by 10 μV/K or more up to 10¹⁸ per cm³ at 900 K, and the second set's often at heavier doping and lower temperature too. Those values hang on the gap, and on giving electrons and holes the same relaxation time. r²SCAN usually makes a gap too narrow. HSE06 gives these bands a gap of 1.89 eV.", "The bands have a gap of 1.19 eV, against a gap of 1.20 eV without spin–orbit coupling.", "Within 0.3 eV of their top, the valence bands have maxima at Γ (one valley) and at Γ (one valley, 0.09 eV lower).", "The undoped values hang on the gap, and the coefficient above all on the assumption that electrons and holes have the same relaxation time. At 900 K they hold only for a perfect crystal, since a real one's defects can outnumber so few carriers. At 300 and 600 K the gap is too wide for the sums to give them.", "The highest power factor is sought among the dopings of 10¹⁷ to 10²¹ per cm³ that give the coefficient the carriers' own sign, and leave the Fermi level within 0.5 eV of the gap. At 300 K its coefficient is under 100 μV/K in size, so the carriers' own conduction of heat would leave a poor thermoelectric.", "The remaining notes are on the crystal's structure and ground state.", "The crystal lies 13 meV per atom above another structure of this formula, one from the Materials Project in space group I-4."]}, "run_times": {"this_property": ["r²SCAN+SOC single point with band energies, 3 runs (16 atoms, 36 k-points): from 32 s (bands at 36 k-points) to 58 s (bands at 78 k-points) on 16 vCPUs (AMD EPYC), summing to 2.1 min.", "BoltzTraP2, band interpolation and Boltzmann transport (16 atoms, 18 bands, 116 irreducible k-points): 4 s on 4 vCPUs (Intel Xeon).", "BoltzTraP2, band interpolation and search for valleys (16 atoms, 18 bands, 116 irreducible k-points): 2 s on 4 vCPUs (Intel Xeon).", "Together these used 34 vCPU-minutes."]}}